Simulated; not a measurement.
{"material": "Al₃Sc(111) on B-ended ScB₂(11−21) (aluminium diboride structure)", "family": "metal films on borides", "design": {"metal": "Al3Sc(111)", "substrate": "ScB2(11-21):B"}, "interface": "Al₃Sc(111) on B-ended ScB₂(11−21) (aluminium diboride structure)", "metal_structure": "L1₂", "model": "A clean film on a clean face, at 0 K. It is strained to a common cell with at least six of its atoms to a layer, and never to a smaller one or a multiple of that, even where the two lattices match, so it usually meets the face at many different sites. The work of adhesion is the work to part them, or twice the metal's surface energy if that is less. The contact angle follows from it by the Young–Dupré equation.", "method": "r²SCAN+rVV10 with PAW at 450 eV, in the DFT code. The learned potential PET-MAD searched for the face's reconstruction and the film's placing, and DFT relaxed the lowest that it found, with the ceramic's lower half held and the film's outer layers rigid. There is no dipole correction. Each material's crystal and surface energy, and an insulator's band edges, were calculated once beforehand, and aren't among this design's timed runs.", "check_against_measurements": {"summary": "The work of adhesion was compared with published wetting, mostly read at second hand (Samsonov 1973, Passerone 2006 and 2007, and others). Nearly all is of liquid drops, whose works were divided by 0.78, the median ratio of the liquids' measured tensions to the calculated surface energies. On 18 pairs, changes were 1.21 J/m² off, against 1.36 for predicting none. All 18 were calculated to wet fully, though 13 were measured at over 90°, perhaps on oxidised faces. Each value is then twice the metal's surface energy, whatever the substrate. With one disputed pair, Cu on TiB₂, the method is no better than predicting no change. The height is unchecked. Those pairs are all on TiB₂, ZrB₂ and HfB₂, so the other borides are unchecked, as are films of Sb, Bi and compounds.", "properties": {"work of adhesion": {"bar": "missed, with an error in a change of 1.21 J/m² where at most 0.45 was allowed, and 55% of signs right where 80% were needed", "least_change_taken_as_resolved": "1.3 J/m²"}}}, "warnings": ["This face's ending names its highest atoms, or an ionic crystal's highest cation, which needn't make up its whole outer plane.", "To fit the cell, the film is strained by over 7% in one direction, far more than a thick film would hold. The work to part is that strained film's, while the metal's surface energy, which sets the contact angle and caps the work of adhesion, is the unstrained one.", "The film is perfectly ordered, and none of its elements is let gather at a face. Its contact angle is only formal."], "caution": "Some of these results are doubtful; see the notes after them.", "work_of_adhesion_J_per_m2": 3.0, "work_to_part_J_per_m2": 3.35, "work_to_part_before_sides_relax_J_per_m2": 5.23, "work_to_part_by_PET_MAD_J_per_m2": 3.23, "given_back_as_sides_relax_J_per_m2": {"film": 1.06, "ceramic": 0.82}, "contact_angle_degrees": 0, "metal_surface_energy_J_per_m2": 1.5, "ceramic_surface_energy_mean_of_both_faces_J_per_m2": 3.21, "first_layer_above_highest_ceramic_atom_angstrom": 1.48, "first_layer_to_nearest_ceramic_atom": {"Al–B": {"least_angstrom": 2.18, "mean_angstrom": 2.3, "film_atoms": 15, "film_atoms_near_the_least": 14, "near_means_within_angstrom": 0.35}, "Al–Sc": {"least_angstrom": 2.77, "mean_angstrom": 2.91, "film_atoms": 15, "film_atoms_near_the_least": 14, "near_means_within_angstrom": 0.35}, "Sc–B": {"least_angstrom": 2.25, "mean_angstrom": 2.43, "film_atoms": 5, "film_atoms_near_the_least": 5, "near_means_within_angstrom": 0.35}, "Sc–Sc": {"least_angstrom": 3.13, "mean_angstrom": 3.26, "film_atoms": 5, "film_atoms_near_the_least": 4, "near_means_within_angstrom": 0.35}}, "in_the_top_angstrom_of_a_cell_of_the_bare_face": "2 B and 1 Sc", "area_angstrom2": 146.6, "film_principal_strains": [0.0794, -0.0575], "angle_as_laid_between_film_shortest_in_plane_bond_and_face_shortest_repeat_degrees": 8.5, "k_mesh": [5, 1, 1], "crystals": ["ScB₂ is indexed in P6/mmm, with a = 3.139 Å, c = 3.518 Å, as DFT relaxed it. It started from the Crystallography Open Database's entry 1510831, which PET-MAD relaxed first.", "Al₃Sc is indexed in Pm-3m, with a = 4.079 Å, as DFT relaxed it. It started from the Materials Project's entry mp-2121, which PET-MAD relaxed first."], "structure_relaxed_by_PET_MAD": {"cell_angstrom": [[3.136, 4.443, 0.0], [-23.598, 13.328, 0.0], [0.0, 0.0, 27.786]], "elements": ["B", "B", "B", "B", "B", "B", "B", "B", "B", "B", "B", "B", "B", "B", "Sc", "Sc", "Sc", "Sc", "Sc", "Sc", "Sc", "B", "B", "B", "B", "B", "B", "B", "B", "B", "B", "B", "B", "B", "B", "Sc", "Sc", "Sc", "Sc", "Sc", "Sc", "Sc", "B", "B", "B", "B", "B", "B", "B", "B", "B", "B", "B", "B", "B", "B", "Sc", "Sc", "Sc", "Sc", "Sc", "Sc", "Sc", "B", "B", "B", "B", "B", "B", "B", "B", "B", "B", "B", "B", "B", "B", "Sc", "Sc", "Sc", "Sc", "Sc", "Sc", "Sc", "B", "B", "B", "B", "B", "B", "B", "B", "B", "B", "B", "B", "B", "B", "Sc", "Sc", "Sc", "Sc", "Sc", "Sc", "Sc", "B", "B", "B", "B", "B", "B", "B", "B", "B", "B", "B", "B", "B", "B", "Sc", "Sc", "Sc", "Sc", "Sc", "Sc", "Sc", "Al", "Al", "Al", "Al", "Al", "Al", "Al", "Al", "Al", "Al", "Al", "Al", "Al", "Al", "Al", "Sc", "Sc", "Sc", "Sc", "Sc", "Al", "Al", "Al", "Al", "Al", "Al", "Al", "Al", "Al", "Al", "Al", "Al", "Al", "Al", "Al", "Sc", "Sc", "Sc", "Sc", "Sc", "Al", "Al", "Al", "Al", "Al", "Al", "Al", "Al", "Al", "Al", "Al", "Al", "Al", "Al", "Al", "Sc", "Sc", "Sc", "Sc", "Sc", "Al", "Al", "Al", "Al", "Al", "Al", "Al", "Al", "Al", "Al", "Al", "Al", "Al", "Al", "Al", "Sc", "Sc", "Sc", "Sc", "Sc"], "positions_angstrom": [[-15.468, 13.182, 13.374], [-9.151, 8.626, 13.113], [-13.781, 8.656, 13.359], [-2.882, 4.209, 13.337], [-7.628, 4.232, 13.351], [-20.194, 13.269, 13.264], [1.981, 4.329, 13.366], [-17.574, 10.191, 13.352], [-8.219, 10.046, 13.264], [-12.797, 10.103, 13.303], [-1.88, 5.702, 13.334], [-6.594, 5.674, 13.307], [-19.183, 14.697, 13.268], [-0.106, 1.256, 13.175], [-17.855, 12.65, 12.694], [-11.485, 8.08, 12.679], [-13.096, 12.594, 12.702], [-5.299, 3.686, 12.633], [-6.84, 8.119, 12.671], [-19.385, 17.066, 12.578], [-0.499, 3.701, 12.704], [-16.499, 10.563, 12.025], [-10.218, 6.039, 11.894], [-11.781, 10.51, 11.923], [-0.812, 6.098, 11.964], [-5.527, 6.088, 11.976], [-18.088, 15.055, 11.962], [0.803, 1.679, 11.823], [-15.467, 12.028, 12.012], [-9.185, 7.55, 11.806], [-10.717, 12.008, 11.925], [-2.91, 3.129, 11.948], [-4.506, 7.549, 11.979], [-20.182, 12.082, 11.953], [1.858, 3.198, 11.916], [-14.151, 9.993, 11.256], [-7.862, 5.51, 11.183], [-9.427, 9.97, 11.141], [-1.579, 1.131, 11.239], [-3.174, 5.541, 11.246], [-15.738, 14.465, 11.269], [-20.431, 14.471, 11.163], [-14.421, 12.41, 10.535], [-8.121, 7.926, 10.448], [-12.835, 7.953, 10.497], [-1.849, 3.514, 10.522], [-3.427, 7.942, 10.499], [-19.125, 12.421, 10.503], [-20.711, 16.869, 10.479], [-16.512, 9.438, 10.528], [-7.082, 9.404, 10.478], [-11.797, 9.421, 10.49], [-0.804, 4.993, 10.524], [-5.516, 4.978, 10.498], [-18.083, 13.893, 10.502], [-22.796, 13.898, 10.445], [-16.778, 11.852, 9.807], [-10.498, 7.39, 9.749], [-12.071, 11.849, 9.792], [-4.202, 2.958, 9.786], [-5.778, 7.391, 9.779], [-18.355, 16.303, 9.766], [0.515, 2.986, 9.765], [-15.48, 9.817, 9.064], [-9.186, 5.374, 9.064], [-10.766, 9.817, 9.064], [0.244, 5.374, 9.064], [-4.471, 5.374, 9.064], [-17.06, 14.259, 9.064], [-21.775, 14.259, 9.064], [-14.435, 11.298, 9.064], [-8.141, 6.855, 9.064], [-9.72, 11.298, 9.064], [-1.847, 2.412, 9.064], [-3.426, 6.855, 9.064], [-19.15, 11.298, 9.064], [-20.73, 15.74, 9.064], [-13.105, 9.25, 8.363], [-6.81, 4.807, 8.363], [-8.39, 9.25, 8.363], [-0.516, 0.364, 8.363], [-2.096, 4.807, 8.363], [-14.684, 13.692, 8.363], [-19.399, 13.692, 8.363], [-18.098, 11.668, 7.606], [-11.804, 7.225, 7.606], [-13.383, 11.668, 7.606], [-2.374, 7.225, 7.606], [-7.089, 7.225, 7.606], [-19.677, 16.11, 7.606], [-0.794, 2.782, 7.606], [-17.056, 13.145, 7.607], [-10.762, 8.702, 7.607], [-12.341, 13.145, 7.607], [-4.467, 4.26, 7.607], [-6.047, 8.702, 7.607], [-21.771, 13.145, 7.607], [0.248, 4.26, 7.607], [-15.741, 11.11, 6.86], [-9.447, 6.668, 6.86], [-11.026, 11.11, 6.86], [-3.152, 2.225, 6.86], [-4.732, 6.668, 6.86], [-17.32, 15.553, 6.86], [1.563, 2.225, 6.86], [-14.357, 9.096, 6.289], [-8.063, 4.654, 6.289], [-9.642, 9.096, 6.289], [1.367, 4.654, 6.289], [-3.348, 4.654, 6.289], [-15.937, 13.539, 6.289], [-20.652, 13.539, 6.289], [-13.379, 10.481, 6.289], [-7.085, 6.038, 6.289], [-8.664, 10.481, 6.289], [-0.79, 1.596, 6.289], [-2.37, 6.038, 6.289], [-18.094, 10.481, 6.289], [-19.673, 14.924, 6.289], [-18.313, 12.925, 5.5], [-12.018, 8.483, 5.5], [-13.598, 12.925, 5.5], [-5.724, 4.04, 5.5], [-7.304, 8.483, 5.5], [-19.892, 17.368, 5.5], [-1.009, 4.04, 5.5], [-16.149, 18.122, 15.221], [-32.144, 30.176, 15.287], [-26.808, 22.25, 15.192], [-22.686, 17.096, 15.272], [-31.402, 24.261, 15.238], [-13.675, 17.084, 15.334], [-33.982, 23.956, 13.705], [-22.324, 22.279, 15.232], [-19.935, 16.439, 15.364], [-29.257, 24.065, 13.674], [-14.263, 13.541, 15.218], [-32.68, 27.035, 15.297], [-24.549, 20.45, 14.995], [-18.421, 19.544, 13.697], [-29.573, 21.994, 15.469], [-16.878, 15.386, 14.226], [-35.503, 28.477, 14.274], [-27.84, 19.588, 14.253], [-21.333, 19.449, 15.26], [-29.67, 26.36, 15.395], [-19.445, 15.183, 17.614], [-13.55, 14.466, 17.551], [-28.121, 21.482, 17.568], [-22.449, 20.73, 17.604], [-31.218, 26.942, 17.712], [-16.63, 14.881, 17.373], [-34.392, 27.461, 17.401], [-25.426, 21.207, 17.512], [-19.576, 20.184, 17.598], [-31.435, 22.208, 17.691], [-15.09, 17.098, 17.592], [-35.927, 25.165, 17.695], [-26.994, 18.95, 17.395], [-21.072, 17.907, 17.564], [-29.885, 24.4, 17.573], [-18.095, 17.542, 17.471], [-15.248, 12.319, 17.661], [-26.926, 23.997, 17.492], [-24.022, 18.527, 17.546], [-32.987, 24.86, 17.488], [-16.653, 13.276, 19.931], [-34.278, 25.715, 19.931], [-25.466, 19.496, 19.931], [-19.492, 18.607, 19.931], [-28.304, 24.827, 19.931], [-16.505, 18.163, 19.931], [-37.264, 26.16, 19.931], [-28.452, 19.94, 19.931], [-22.478, 19.051, 19.931], [-31.291, 25.271, 19.931], [-18.072, 15.942, 19.931], [-35.697, 28.381, 19.931], [-26.885, 22.161, 19.931], [-20.911, 21.273, 19.931], [-32.858, 23.05, 19.931], [-15.086, 15.497, 19.931], [-32.71, 27.936, 19.931], [-23.898, 21.717, 19.931], [-21.059, 16.386, 19.931], [-29.872, 22.606, 19.931], [-16.554, 16.534, 22.286], [-34.178, 28.973, 22.286], [-25.366, 22.754, 22.286], [-22.528, 17.422, 22.286], [-31.34, 23.642, 22.286], [-13.567, 16.09, 22.286], [-34.327, 24.086, 22.286], [-22.38, 22.309, 22.286], [-19.541, 16.978, 22.286], [-28.353, 23.198, 22.286], [-15.135, 13.868, 22.286], [-32.759, 26.308, 22.286], [-23.947, 20.088, 22.286], [-17.973, 19.2, 22.286], [-29.921, 20.976, 22.286], [-18.122, 14.313, 22.286], [-35.746, 26.752, 22.286], [-26.934, 20.532, 22.286], [-20.96, 19.644, 22.286], [-29.772, 25.863, 22.286]]}, "structure_relaxed_by_DFT": {"cell_angstrom": [[3.136, 4.443, 0.0], [-23.598, 13.328, 0.0], [0.0, 0.0, 27.786]], "elements": ["B", "B", "B", "B", "B", "B", "B", "B", "B", "B", "B", "B", "B", "B", "Sc", "Sc", "Sc", "Sc", "Sc", "Sc", "Sc", "B", "B", "B", "B", "B", "B", "B", "B", "B", "B", "B", "B", "B", "B", "Sc", "Sc", "Sc", "Sc", "Sc", "Sc", "Sc", "B", "B", "B", "B", "B", "B", "B", "B", "B", "B", "B", "B", "B", "B", "Sc", "Sc", "Sc", "Sc", "Sc", "Sc", "Sc", "B", "B", "B", "B", "B", "B", "B", "B", "B", "B", "B", "B", "B", "B", "Sc", "Sc", "Sc", "Sc", "Sc", "Sc", "Sc", "B", "B", "B", "B", "B", "B", "B", "B", "B", "B", "B", "B", "B", "B", "Sc", "Sc", "Sc", "Sc", "Sc", "Sc", "Sc", "B", "B", "B", "B", "B", "B", "B", "B", "B", "B", "B", "B", "B", "B", "Sc", "Sc", "Sc", "Sc", "Sc", "Sc", "Sc", "Al", "Al", "Al", "Al", "Al", "Al", "Al", "Al", "Al", "Al", "Al", "Al", "Al", "Al", "Al", "Sc", "Sc", "Sc", "Sc", "Sc", "Al", "Al", "Al", "Al", "Al", "Al", "Al", "Al", "Al", "Al", "Al", "Al", "Al", "Al", "Al", "Sc", "Sc", "Sc", "Sc", "Sc", "Al", "Al", "Al", "Al", "Al", "Al", "Al", "Al", "Al", "Al", "Al", "Al", "Al", "Al", "Al", "Sc", "Sc", "Sc", "Sc", "Sc", "Al", "Al", "Al", "Al", "Al", "Al", "Al", "Al", "Al", "Al", "Al", "Al", "Al", "Al", "Al", "Sc", "Sc", "Sc", "Sc", "Sc"], "positions_angstrom": [[-15.493, 13.172, 13.35], [-9.169, 8.627, 13.101], [-13.815, 8.656, 13.337], [-2.895, 4.212, 13.31], [-7.653, 4.236, 13.378], [-20.197, 13.251, 13.252], [1.957, 4.316, 13.346], [-17.586, 10.188, 13.327], [-8.243, 10.078, 13.244], [-12.815, 10.13, 13.283], [-1.885, 5.717, 13.31], [-6.593, 5.693, 13.318], [-19.193, 14.706, 13.279], [-0.134, 1.257, 13.14], [-17.871, 12.651, 12.696], [-11.493, 8.089, 12.684], [-13.108, 12.594, 12.691], [-5.314, 3.701, 12.638], [-6.862, 8.138, 12.657], [-19.397, 17.065, 12.573], [-0.512, 3.704, 12.697], [-16.504, 10.556, 11.984], [-10.231, 6.062, 11.87], [-11.779, 10.52, 11.895], [-0.828, 6.111, 11.926], [-5.528, 6.098, 11.967], [-18.098, 15.057, 11.947], [0.797, 1.688, 11.807], [-15.477, 12.024, 11.986], [-9.192, 7.547, 11.796], [-10.731, 12.016, 11.898], [-2.926, 3.143, 11.914], [-4.512, 7.556, 11.976], [-20.188, 12.072, 11.932], [1.84, 3.198, 11.906], [-14.152, 9.988, 11.251], [-7.865, 5.517, 11.19], [-9.432, 9.973, 11.135], [-1.583, 1.13, 11.228], [-3.174, 5.544, 11.238], [-15.741, 14.459, 11.255], [-20.443, 14.465, 11.17], [-14.425, 12.404, 10.52], [-8.13, 7.931, 10.442], [-12.832, 7.95, 10.491], [-1.853, 3.515, 10.508], [-3.436, 7.949, 10.502], [-19.135, 12.416, 10.494], [-20.714, 16.869, 10.473], [-16.508, 9.439, 10.521], [-7.086, 9.407, 10.473], [-11.792, 9.424, 10.485], [-0.805, 4.996, 10.513], [-5.518, 4.989, 10.499], [-18.093, 13.9, 10.502], [-22.797, 13.898, 10.441], [-16.783, 11.851, 9.794], [-10.502, 7.388, 9.74], [-12.073, 11.847, 9.781], [-4.203, 2.958, 9.782], [-5.781, 7.393, 9.772], [-18.36, 16.302, 9.756], [0.511, 2.987, 9.756], [-15.48, 9.817, 9.064], [-9.186, 5.374, 9.064], [-10.766, 9.817, 9.064], [0.244, 5.374, 9.064], [-4.471, 5.374, 9.064], [-17.06, 14.259, 9.064], [-21.775, 14.259, 9.064], [-14.435, 11.298, 9.064], [-8.141, 6.855, 9.064], [-9.72, 11.298, 9.064], [-1.847, 2.412, 9.064], [-3.426, 6.855, 9.064], [-19.15, 11.298, 9.064], [-20.73, 15.74, 9.064], [-13.105, 9.25, 8.363], [-6.81, 4.807, 8.363], [-8.39, 9.25, 8.363], [-0.516, 0.364, 8.363], [-2.096, 4.807, 8.363], [-14.684, 13.692, 8.363], [-19.399, 13.692, 8.363], [-18.098, 11.668, 7.606], [-11.804, 7.225, 7.606], [-13.383, 11.668, 7.606], [-2.374, 7.225, 7.606], [-7.089, 7.225, 7.606], [-19.677, 16.11, 7.606], [-0.794, 2.782, 7.606], [-17.056, 13.145, 7.607], [-10.762, 8.702, 7.607], [-12.341, 13.145, 7.607], [-4.467, 4.26, 7.607], [-6.047, 8.702, 7.607], [-21.771, 13.145, 7.607], [0.248, 4.26, 7.607], [-15.741, 11.11, 6.86], [-9.447, 6.668, 6.86], [-11.026, 11.11, 6.86], [-3.152, 2.225, 6.86], [-4.732, 6.668, 6.86], [-17.32, 15.553, 6.86], [1.563, 2.225, 6.86], [-14.357, 9.096, 6.289], [-8.063, 4.654, 6.289], [-9.642, 9.096, 6.289], [1.367, 4.654, 6.289], [-3.348, 4.654, 6.289], [-15.937, 13.539, 6.289], [-20.652, 13.539, 6.289], [-13.379, 10.481, 6.289], [-7.085, 6.038, 6.289], [-8.664, 10.481, 6.289], [-0.79, 1.596, 6.289], [-2.37, 6.038, 6.289], [-18.094, 10.481, 6.289], [-19.673, 14.924, 6.289], [-18.313, 12.925, 5.5], [-12.018, 8.483, 5.5], [-13.598, 12.925, 5.5], [-5.724, 4.04, 5.5], [-7.304, 8.483, 5.5], [-19.892, 17.368, 5.5], [-1.009, 4.04, 5.5], [-16.136, 18.068, 15.214], [-32.157, 30.187, 15.27], [-26.786, 22.234, 15.206], [-22.657, 17.104, 15.258], [-31.354, 24.174, 15.248], [-13.684, 17.055, 15.322], [-34.0, 23.972, 13.681], [-22.314, 22.227, 15.205], [-19.816, 16.387, 15.301], [-29.267, 24.087, 13.672], [-14.264, 13.513, 15.197], [-32.691, 27.092, 15.284], [-24.536, 20.41, 14.952], [-18.473, 19.535, 13.721], [-29.572, 21.866, 15.391], [-16.884, 15.359, 14.193], [-35.528, 28.473, 14.234], [-27.812, 19.587, 14.225], [-21.258, 19.416, 15.251], [-29.744, 26.36, 15.386], [-19.452, 15.211, 17.592], [-13.555, 14.506, 17.518], [-28.131, 21.498, 17.525], [-22.463, 20.747, 17.586], [-31.268, 26.972, 17.692], [-16.65, 14.906, 17.383], [-34.394, 27.464, 17.391], [-25.413, 21.204, 17.472], [-19.573, 20.178, 17.592], [-31.414, 22.195, 17.638], [-15.09, 17.117, 17.596], [-35.929, 25.175, 17.684], [-26.972, 18.947, 17.38], [-21.049, 17.891, 17.54], [-29.864, 24.403, 17.557], [-18.084, 17.569, 17.448], [-15.24, 12.344, 17.629], [-26.897, 23.983, 17.494], [-23.989, 18.512, 17.494], [-32.982, 24.843, 17.443], [-16.67, 13.297, 19.901], [-34.294, 25.736, 19.901], [-25.482, 19.517, 19.901], [-19.508, 18.628, 19.901], [-28.32, 24.848, 19.901], [-16.521, 18.184, 19.901], [-37.28, 26.181, 19.901], [-28.468, 19.961, 19.901], [-22.495, 19.073, 19.901], [-31.307, 25.292, 19.901], [-18.089, 15.963, 19.901], [-35.713, 28.402, 19.901], [-26.901, 22.182, 19.901], [-20.927, 21.294, 19.901], [-32.874, 23.071, 19.901], [-15.102, 15.519, 19.901], [-32.726, 27.958, 19.901], [-23.914, 21.738, 19.901], [-21.076, 16.407, 19.901], [-29.888, 22.627, 19.901], [-16.57, 16.555, 22.256], [-34.194, 28.994, 22.256], [-25.382, 22.775, 22.256], [-22.544, 17.444, 22.256], [-31.356, 23.663, 22.256], [-13.584, 16.111, 22.256], [-34.343, 24.108, 22.256], [-22.396, 22.33, 22.256], [-19.557, 16.999, 22.256], [-28.369, 23.219, 22.256], [-15.151, 13.89, 22.256], [-32.775, 26.329, 22.256], [-23.963, 20.109, 22.256], [-17.99, 19.221, 22.256], [-29.937, 20.998, 22.256], [-18.138, 14.334, 22.256], [-35.762, 26.773, 22.256], [-26.95, 20.554, 22.256], [-20.976, 19.665, 22.256], [-29.788, 25.884, 22.256]]}, "work_of_adhesion_is_capped": "The calculated work to part is larger than the metal's own work of cohesion, so the work of adhesion is the latter. The work to part is the interface's, and a margin of under about 0.1 J/m² doesn't settle which would break first.", "notes_on_the_results": {"warnings": ["The first layer's atoms have moved sideways against one another by 1.0 Å in rms, so that layer has turned or rearranged under the rest of the film, and the results are for that structure. In PET-MAD this placing takes 3.23 J/m² to part, against a median of 3.07 for all 16.", "The first layer has been pulled out of shape. For 3 of its 15 Al, the nearest atom of the film's other layers is 3.94 to 4.08 Å away, against 2.86 Å as it was laid. Parting the film just behind that layer wasn't calculated.", "The ceramic's top, from which the height is taken, is at its highest B, and 0.28 Å above the bare face's. Of the atoms in its outer 1 Å, 12 of 14 B have risen by 0.15 to 0.29 Å and 3 of 7 Sc have sunk by 0.11 to 0.20 Å. The rest have kept their heights within 0.1 Å.", "Relaxed from where they part, the two sides would give 3.59 J/m². The work to part is less, since a side lies lower when it's relaxed as it was first made.", "In every placing that PET-MAD tried, some atom left its layer, so this interface is not abrupt."]}, "run_times": ["search of a film's placings with PET-MAD (206 atoms): 192 s on 16 vCPUs (AMD EPYC).", "r²SCAN+rVV10 relaxation of a slab, 6 runs (80 to 206 atoms): 83 to 813 s each on 16 vCPUs (AMD EPYC)."]}